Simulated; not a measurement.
{"formula": "La5Si2Bi2", "space_group": "Cmce", "property": "magnetic ground state among collinear orders", "method": {"name": "r²SCAN+rVV10", "program": "dft", "known_error": "On metals with no moment on V to Ni or in an f shell in our tests, it told rightly whether a magnet has a net moment or is an antiferromagnet in 4 of 7, gave moments to 7 of 18 that have no magnetic order, and made weak magnets' moments several times too large. Its competing phases and elements may have used any of our builds. Put on one zero, their energies agreed within 0.13 meV per atom in nine of ten, but about one magnetic run in fifty ended in another state."}, "notes": ["The moments are spins alone, and a site's is that within a sphere whose radius is about 0.4 of its atom's shortest bond.", "A label such as La1 counts that element's sites, in the structure's order.", "The values with spin–orbit coupling rest on a further run, with no atom moved and the spins started along c. All the others leave it out.", "The polarisation is averaged over about 0.1 eV.", "r²SCAN+rVV10 can give a metal moments that are too large, or that the real one lacks, and can choose the wrong order."], "caution": "Some of these results are doubtful; see the notes after them.", "values": {"magnetic_order": "ferromagnetic", "kind_of_order_is_decided_in_this_method": true, "net_moment_μB_per_formula_unit": 2.25, "magnetisation_T": 0.094, "site_moments_μB": {"La1": 0.46, "La2": 0.15}, "spin_polarisation_at_fermi_level_percent": 8, "with_spin_orbit": {"sizes_of_spin_moments_μB": {"La": {"from": 0.16, "to": 0.47}}, "net_spin_moment_μB_per_formula_unit": 2.34}, "without_it_on_the_same_k_points": {"sizes_of_spin_moments_μB": {"La": {"from": 0.16, "to": 0.47}}, "net_spin_moment_μB_per_formula_unit": 2.33}, "list_of_orders": [{"order": "parallel spins", "energy_meV_per_magnetic_atom": 0}, {"order": "spins opposed in none of the La1–La1 pairs at 5.87 Å and half at 9.08 Å", "energy_meV_per_magnetic_atom": 10.0}, {"order": "spins opposed in none of the La1–La1 pairs at 5.87 Å and all at 9.08 Å", "energy_meV_per_magnetic_atom": 23}, {"order": "spins opposed in half of the La1–La1 pairs at 5.87 Å and half at 9.08 Å", "energy_meV_per_magnetic_atom": 32}, {"order": "spins opposed in all of the La1–La1 pairs at 5.87 Å and all at 9.08 Å (0.2 μB on La)", "energy_meV_per_magnetic_atom": 54}]}, "structure": {"cell": {"a": 16.149, "b": 8.296, "c": 8.312}, "sites": [["La", "4a", 0, 0, 0], ["La", "16g", 0.1284, 0.177, 0.3236], ["Si", "8f", 0, 0.1084, 0.608], ["Bi", "8d", 0.2098, 0, 0]], "relaxed_in": "r²SCAN+rVV10", "starting_structure": "a calculated one from the Alexandria database"}, "ground_state": {"method": "r²SCAN+rVV10", "program": "dft", "energy_above_hull_meV_per_atom": 16}, "notes_on_the_results": {"notes": ["By their coarse meshes of k-points, the list's energies can be several meV off.", "This is the lowest state found from nine collinear starts. The list's distances and energies, per magnetic atom, are from rougher runs with fewer k-points, on the structure relaxed from parallel spins. With the full k-points, and relaxed only where that promised a gain, the best other state of short period (spins opposed in none of the pairs at 5.87 Å and all at 9.08 Å) lies 24 meV per magnetic atom higher. Most of the moment lies outside the spheres of the atoms that count as magnetic, so these energies aren't couplings between those atoms' spins. An order that turns over less often, as with two layers up and two down, or unevenly, as with one spin in four, lies closer to parallel spins, at +10.2 meV per magnetic atom with the full k-points, but isn't counted as the best other state. The list leaves out further states, from +32 up. The atoms that count as magnetic here are 1/5 of the La.", "It isn't a half-metal: the minority spin has a gap of 0.32 eV, but the Fermi level lies 0.24 eV above it."]}}